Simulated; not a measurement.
{"formula": "K2NaTlP2", "space_group": "Ibam", "property": "Bader charges", "method": {"name": "r²SCAN+rVV10, with Bader's analysis of the density", "program": "our DFT code", "known_error": "In our tests on over 100 crystals, our DFT code's and VASP's mean charges of an element differed by 0.01 e in the median, and by about 0.3 e at most, in perchlorates, where our DFT code's match a calculation with all the electrons."}, "notes": ["A Bader charge is not an oxidation state: in a salt it's usually smaller, and in an alloy it also counts how the atoms share the space.", "Our own script averages the atoms' charges, and gives any maximum of the density on a bond between two like atoms of a non-metal or metalloid to those atoms.", "The values leave out spin–orbit coupling.", "The remaining notes are on the crystal's structure and ground state.", "Without spin–orbit coupling, a narrow gap in r²SCAN+rVV10 of a compound of Sb, Te, Hg or Tl can be too wide as well as too narrow."], "values": {"mean_charges_e": {"K": 0.76, "Na": 0.8, "Tl": 0.34, "P": -1.33}, "mean_basin_volumes_Å3": {"K": 23.8, "Na": 9.8, "Tl": 24.9, "P": 41.5}}, "structure": {"cell": {"a": 6.574, "b": 14.949, "c": 6.725}, "sites": [["K", "8j", 0.2424, 0.1752, 0], ["Na", "4a", 0, 0, 0.25], ["Tl", "4b", 0.5, 0, 0.25], ["P", "8j", 0.2239, 0.3975, 0]], "relaxed_in": "r²SCAN+rVV10", "starting_structure": "a calculated one from the Alexandria database"}, "ground_state": {"method": "r²SCAN+rVV10", "program": "our DFT code", "energy_above_hull_meV_per_atom": 29, "magnetic_order": "none"}, "run_times": {"this_property": ["Our DFT code, r²SCAN+rVV10 single point with Bader charges (12 atoms, 120 k-points): 32 s on 4 vCPUs (Intel Xeon)."]}}